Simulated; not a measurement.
{"series": "Knocking Mo, kicked with all its shared ligands, off a monolayer of MoS₂, along the normal, after a modification (12 in the cell, or 8.6 per nm²)", "what_changes": "the modifier, and with it the site", "about": "These values are gathered from the members' own records, and the series may have further members that aren't given here. A pair of members is compared in the methods that have both. The methods disagree on it if two put it in opposite orders, each by more than any stated margin, and it's otherwise too close to tell if one is within that margin. Signs are counted likewise. A percentage is null where the mean size is within the margin. Agreement between methods doesn't show that they're right.", "quantities": [{"quantity": "the least kick that takes it off, in eV", "methods_and_checks": ["Molecular dynamics in r²SCAN in VASP, on few k-points, with each threshold found to within 3%. Where surfaces are compared, each has one site, chosen for its few bonds to the host, and beside a foreign atom if any is. It needn't be the easiest site. A group's atoms all get the same velocity, and the threshold for a recoil of just one of them could be quite different. A sample was searched again in other functionals. Three thresholds in r²SCAN were checked against electron-beam damage. A threshold's largest part is the energy to free an atom, which was checked by 24 elements' cohesive energies, without zero-point or spin–orbit terms. In r²SCAN those are a mean of 0.36 eV (6%) off, and the differences between elements 0.51 eV (25%), of which 94% have the right sign. The three thresholds meet the marks that were set beforehand, and those differences miss theirs, of 20%. Neither check has a surface of this sort, so it's unchecked."], "members": [{"member": "S replaced by 2 O: MoO₄ from atom 26, with 10 bonds to Mo and S", "note": "MoO₂ leaves. Its own record lists doubts.", "r²SCAN": 17.9}, {"member": "S replaced by Cl: MoCl₃ from atom 29, with 9 bonds to Mo and S", "note": "MoCl₂ leaves. Its own record lists doubts.", "r²SCAN": 12.5}, {"member": "S replaced by F: MoF₃ from atom 16, with 9 bonds to Mo and S", "r²SCAN": 11.5}, {"member": "added O: MoO₆S from atom 22, with 2 bonds to O and S", "note": "MoO₉S₃ leaves. Its own record lists doubts.", "r²SCAN": 2.59}]}, {"quantity": "the frozen removal energy, in eV", "methods_and_checks": ["In VASP, on few k-points. The energy to take the kicked atoms far away with every atom frozen, theirs and the slab's, as single points on the r²SCAN structure. The slab and the free atoms are each neutral, and each the lowest that a few starting spins led to. The other methods start from r²SCAN's electronic states, and only rVV10 has long-range dispersion. Nothing relaxes, so it's more than a desorption energy. It can't be measured."], "members": [{"member": "S replaced by 2 O: MoO₄ from atom 26, with 10 bonds to Mo and S", "note": "Its own record lists doubts.", "r²SCAN": 16.28, "r²SCAN+rVV10": 16.97, "PBEsol": 16.93, "RPBE": 13.29, "HSE06": 15.72}, {"member": "S replaced by Cl: MoCl₃ from atom 29, with 9 bonds to Mo and S", "note": "Its own record lists doubts.", "r²SCAN": 11.11, "r²SCAN+rVV10": 11.95, "PBEsol": 12.42, "RPBE": 8.74, "HSE06": 10.65}, {"member": "S replaced by F: MoF₃ from atom 16, with 9 bonds to Mo and S", "r²SCAN": 12.06, "r²SCAN+rVV10": 12.61, "PBEsol": 12.73, "RPBE": 9.78, "HSE06": 11.15}, {"member": "added O: MoO₆S from atom 22, with 2 bonds to O and S", "note": "Its own record lists doubts.", "r²SCAN": 5.76, "r²SCAN+rVV10": 6.2, "PBEsol": 5.57, "RPBE": 4.27, "HSE06": 5.98}], "agreement": {"margin": 0.1, "all methods": {"on_each_member's_sign": {"agree": 4, "disagree": 0}, "on_each_pair's_order": {"agree": 6, "disagree": 0}}, "r²SCAN+rVV10 against r²SCAN": {"on_each_member's_sign": {"agree": 4, "disagree": 0}, "on_each_pair's_order": {"agree": 6, "disagree": 0}, "mean_difference": 0.63, "mean_absolute_difference_as_percent_of_the_mean_size": 5.6, "mean_absolute_difference_in_changes_between_members_as_percent_of_their_mean_size": 4.1}, "PBEsol against r²SCAN": {"on_each_member's_sign": {"agree": 4, "disagree": 0}, "on_each_pair's_order": {"agree": 6, "disagree": 0}, "mean_difference": 0.61, "mean_absolute_difference_as_percent_of_the_mean_size": 6.2, "mean_absolute_difference_in_changes_between_members_as_percent_of_their_mean_size": 13.9}, "RPBE against r²SCAN": {"on_each_member's_sign": {"agree": 4, "disagree": 0}, "on_each_pair's_order": {"agree": 6, "disagree": 0}, "mean_difference": -2.28, "mean_absolute_difference_as_percent_of_the_mean_size": 20.2, "mean_absolute_difference_in_changes_between_members_as_percent_of_their_mean_size": 14.1}, "HSE06 against r²SCAN": {"on_each_member's_sign": {"agree": 4, "disagree": 0}, "on_each_pair's_order": {"agree": 6, "disagree": 0}, "mean_difference": -0.427, "mean_absolute_difference_as_percent_of_the_mean_size": 4.8, "mean_absolute_difference_in_changes_between_members_as_percent_of_their_mean_size": 10.7}}}]}